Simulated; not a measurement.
{"fragment": "CH2CHC", "formula": "C3H3", "face": "Ru(10-11)", "about": "Part of a network of reactions for the thermal atomic layer deposition of Ru on itself. The slab was cut from the crystal at rev-vdW-DF2's lattice (a = 2.711, c = 4.276 Å), and is 6.5 Å thick, with its lowest 50% of atoms held. In rev-vdW-DF2 its surface energy is 10% above that of the lowest face that was tried, (0001). In rev-vdW-DF2's tests of this slab with Cl, CO and an adatom, a finer k-mesh than the energies' moved an energy of adsorption by up to 0.02 eV (1.0%), a wider cell (where the site was the same) by 0.008 eV (0.4%), and more held layers by 0.09 eV (4.8%), where the percentages are of those energies' mean size.", "method": "Plane-wave PAW DFT. rev-vdW-DF2 made the structures and vibrations, from starts that learned potentials proposed, and r²SCAN+rVV10, optB88-vdW and RPBE are single points on those structures. optB88-vdW is close kin to rev-vdW-DF2, so their agreement shows little, and RPBE has no dispersion, so it binds large fragments too weakly. A star marks what is adsorbed. Each fragment is alone in its cell on a clean face, where a film that grows is crowded and rough. Energies are electronic, with no zero-point energy unless they say so. The slab is Ru56, with its lowest 28 atoms held, in a cell of 0.93 nm² by 22.5 Å, with a dipole correction. Its k-mesh is 2×2 shifted for structures and 3×3 for energies, which are extrapolated from a Gaussian smearing of 0.2 eV. Each energy had a search for lower electronic states. rev-vdW-DF2's also tested for a magnet, and the other methods have spin only where it found one. Free molecules and solids were relaxed in rev-vdW-DF2 too, in cells and meshes of their own, and each method has one cutoff for them and the slab. Atoms count as bonded within 1.22 times the sum of their covalent radii plus 0.1 Å, and hollows of different stacking aren't told apart. Wavenumbers are with the slab held still, so by the reduced mass the stretch of a bond to one of its atoms is too low, by up to about half where that atom is much the lighter.", "search": "The learned potential PET-MAD relaxed 112 starts, which were made by docking it at random sites. It then tried 64 changes to the lowest. Another learned potential relaxed 144 more starts. DFT relaxed 5 of the proposed structures.", "known_errors": ["Against 9 binding energies of H, O and small molecules on Ru, Rh and Ir, derived from measurements, the mean absolute error was 0.33 eV (29% of the mean size) in rev-vdW-DF2, 0.49 (43%) in r²SCAN+rVV10, 0.33 (29%) in optB88-vdW and 0.29 (25%) in RPBE. In rev-vdW-DF2, all of them were too strong. RPBE's error is mostly that of NH₃ and two alkanes, which it binds too weakly or not at all. In rev-vdW-DF2, 7 differences between them of over 0.2 eV (0.61 on average) were 25% off, and 100% had the right sign. So rev-vdW-DF2 missed our pass mark (0.2 eV and 25%, with differences under 50% off and 85% right in sign). Trends between faces are barely tested. No measured case had a halogen, a precursor or a large ligand, or was on Mo or a compound.", "A random 75 early fragments were searched again, about three times as hard and from another seed. In rev-vdW-DF2 that found a state over 0.1 eV lower (3% of a mean formation energy) in 6 of them, by at most 0.8 eV. The larger ones among them had had about 50 to 65 starts on PET-MAD, where later ones have 112."], "first_starts_that_became_something_else_on_PET-MAD": {"CH2CC* + H*": 1}, "formation_energy_eV": {"reaction": "3 CH4(g) → CH2CHC* + 4.5 H2(g)", "rev-vdW-DF2": 1.84, "r²SCAN+rVV10": 1.99, "optB88-vdW": 2.01, "RPBE": 3.07, "range": "1.23 eV, 55% of their mean size (0.17 eV without RPBE)", "signs": "agree"}, "in_rev-vdW-DF2": {"bonded": "C to 4 Ru; C to 1 Ru; C to 2 Ru", "bonds_to_the_slab_Å": {"C1–Ru(s)": [2.07, 2.08, 2.25, 2.3], "C2–Ru(s)": [2.21], "C4–Ru(s)": [2.2, 2.48]}, "own_bonds_Å": {"C1–C2": 1.43, "C2–H3": 1.1, "C2–C4": 1.46, "C4–H5": 1.1, "C4–H6": 1.13}, "bader_charge_e": -0.73, "bader_charges_e": {"C1": -0.56, "C2": -0.08, "H3": 0.06, "C4": -0.22, "H5": 0.05, "H6": 0.02}, "work_function_eV": {"clean": 5.2, "with_it": 4.69}, "d_band_centre_of_the_bonded_atoms_when_clean_eV": -1.38, "largest_move_of_a_slab_atom_Å": 0.09, "wavenumbers_cm-1": "124 218 262 349 403 426 548 708 801 965 988 1078 1158 1295 1324 2585 2998 3022", "poses_and_their_eV_above_it_on_the_structures_mesh": [["C to 4 Ru; C to 1 Ru (×2)", 0.0], ["C to 4 Ru; C to 1 Ru; C to 2 Ru", 0.0], ["C to 4 Ru; C to 1 Ru (×2)", 0.14], ["C to 3 Ru; C to 1 Ru; C to 2 Ru; H to 1 Ru", 0.16]], "structure_Å": "C1 0.00 0.00 0.91; C2 0.58 0.93 1.82; H3 -0.03 1.56 2.48; C4 2.03 1.12 1.81; H5 2.42 1.93 2.43; H6 2.62 0.16 1.94; Ru(s) 1.22 1.52 -0.20; Ru(s) 1.18 -1.24 -0.27; Ru(s) -1.47 1.52 0.01; Ru(s) -1.45 -1.22 0.08; Ru(s) 3.46 0.13 0.04"}, "run_times": ["a search for a fragment's poses with the learned potential PET-MAD (62 atoms): 229 s on 16 vCPUs (AMD EPYC).", "relaxations with a learned potential, and not DFT (62 atoms): 16 s on one shared H100.", "rev-vdW-DF2 relaxation of a slab, 6 runs (56 to 62 atoms): 27 to 245 s each on 16 vCPUs (AMD EPYC, Intel Xeon).", "rev-vdW-DF2 single point on a slab, with a search for lower electronic states, 4 runs (56 to 62 atoms): 19 to 376 s each on 16 vCPUs (AMD EPYC, Intel Xeon).", "r²SCAN+rVV10 single point on a slab, with a search for lower electronic states, 2 runs (56 to 62 atoms): 134 to 247 s each on 16 vCPUs (AMD EPYC, Intel Xeon).", "optB88-vdW single point on a slab, with a search for lower electronic states, 2 runs (56 to 62 atoms): 45 to 57 s each on 16 vCPUs (AMD EPYC, Intel Xeon).", "RPBE single point on a slab, with a search for lower electronic states, 2 runs (56 to 62 atoms): 39 to 65 s each on 16 vCPUs (AMD EPYC, Intel Xeon).", "rev-vdW-DF2 force constants of an adsorbate by finite differences in the DFT code (62 atoms): 812 s on 16 vCPUs (Intel Xeon)."]}